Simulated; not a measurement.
{"formula": "GeSe2", "space_group": "Fdd2", "property": "point defect", "of": {"defect": "As on Ge's site", "site": ["Ge", "16b", 0.1235, 0.1383, -0.0163]}, "method": {"name": "DD-RSH-CAM supercell at one k-point, with the atoms held where r²SCAN+rVV10 left them after a search in PBEsol, and corrected for its size", "program": "VASP 6.6.1, with our DFT code for the band gap and the permittivities, and pydefect 0.10.1 for the correction", "known_error": "Seventeen donors' levels were 0.19 eV from measured ones on average, but the six deeper than 0.1 eV were 0.4 off and the worst 1.7."}, "notes": ["Charges from +1 to −1 were calculated, in a supercell of 54 atoms whose images lie 12.4 Å apart. There, at one mean-value k-point, away from Γ, VASP relaxed eleven defect structures with PBEsol, and then, with r²SCAN+rVV10, the best at each charge that the defect held. A relaxation stops, often at its first step in the second functional, once it is predicted to gain under 4 meV more in the first or 8 meV in the second, and that gain is counted. One that runs out of steps may have up to 50 meV left. The size correction (after Kumagai and Oba) uses a static permittivity of 6.5 to 9.6 by axis. Of two sites it is on the one that is lowest at a charge of +1, by 0.06 eV in PBEsol. Its other charges were started only there, and on another site its levels may differ.", "Only the nearest neighbours are listed, so longer bonds may be left out.", "The remaining notes are on the crystal's structure and ground state.", "The gap in r²SCAN+rVV10 is typically 20 to 30% too narrow, by our tests."], "caution": "Some of these results are doubtful; see the notes after them.", "structure": {"cell": {"a": 12.382, "b": 23.671, "c": 7.163}, "sites": [["Ge", "8a", 0, 0, 0], ["Ge", "16b", 0.1235, 0.1383, -0.0163], ["Se", "16b", 0.0484, 0.0746, 0.2051], ["Se", "16b", 0.0579, 0.1288, 0.6748], ["Se", "16b", 0.0866, 0.2306, 0.0891]], "relaxed_in": "r²SCAN+rVV10", "starting_structure": "a calculated one from the Materials Project"}, "values": {"host_band_gap_eV": 3.01, "stable_charges": [1, 0, -1], "transition_levels": [{"charges": "+1/0", "above_valence_band_eV": 1.66, "below_conduction_band_eV": 1.36}, {"charges": "0/-1", "above_valence_band_eV": 1.85, "below_conduction_band_eV": 1.17}]}, "ground_state": {"method": "r²SCAN+rVV10", "program": "our DFT code", "energy_above_hull_meV_per_atom": 11, "magnetic_order": "none"}, "notes_on_the_results": {"notes": ["VASP then ran DD-RSH-CAM on three of the defect's structures and on the perfect cell, with the atoms held. Those are the states that were stable in r²SCAN or might become so, and the hybrid hasn't tested any other charge. The valence-band top is the perfect cell's highest level, moved by r²SCAN's step from its k-point to the true top, and the gap of 3.0 eV is DD-RSH-CAM's by our DFT code. DD-RSH-CAM's share of exact exchange falls from 100% at short range to 16% at long range, which is the inverse of the crystal's electronic permittivity, and is half way between at 0.4 Å.", "As the Fermi level rises through the gap, the defect's charge goes from +1 to 0, then −1. (+1/0) lies 1.66 eV above the valence-band top and 1.36 eV below the conduction-band bottom. (0/−1) lies 1.85 eV above the valence-band top and 1.17 eV below the conduction-band bottom.", "Counting from the valence-band top, the study from r²SCAN+rVV10's energies, in HSE06's gap of 2.5 eV, has (+1/0) at 1.26 eV; (0/−1) at 1.41 eV. That puts (+1/0) 1.23 eV and (0/−1) 1.07 eV below HSE06's conduction-band bottom.", "At a charge of +1, it has 4 Se at 2.38 to 2.67 Å, where Ge had 4 Se at 2.36 Å, and lies 0.3 Å off the site, and one Se atom has moved 1.3 Å off its site. At a charge of 0, with one unpaired electron and 61% of the atoms' spin on two Se, it has 4 Se at 2.41 to 2.65 Å, where Ge had 4 Se at 2.36 Å, and one Se atom has moved 1.1 Å off its site. At a charge of −1, it has 3 Se at 2.43 Å, where Ge had 4 Se at 2.36 Å (of which 1 Se is now 3.18 Å away), and lies 0.3 Å off the site, and 2 Se atoms have moved 0.9 to 1.0 Å off their sites.", "The charge 0 is stable by only 0.10 eV, which is within this method's error, so it may not be stable at all.", "The remaining notes are on the crystal's structure and ground state.", "The crystal lies 11 meV per atom above another structure of this formula, one from the Materials Project in space group I-42d."]}, "run_times": {"this_property": ["Our DFT code, r²SCAN DFPT permittivity and Born charges with their ground state (18 atoms, 32 k-points, further k-points of its own for the field's response): 3.3 min on 4 vCPUs (AMD EPYC 9R45).", "Our DFT code, RPA@r²SCAN dielectric matrix at one q-point with its ground state (18 atoms, 3 k-points, 2,189 empty bands, 100 eV screening cutoff): 2.7 min on 16 vCPUs (AMD EPYC).", "Our DFT code, DD-RSH-CAM single point (18 atoms, 21 k-points): 2.4 min on 16 vCPUs (AMD EPYC).", "Our DFT code, DD-RSH-CAM's screened stand-in single point with band energies (18 atoms, 21 k-points, bands at 3 k-points): 5.4 min on 16 vCPUs (AMD EPYC).", "Our DFT code, r²SCAN single point, 2 runs (18 atoms): 23 s (21 k-points) and 60 s (81 k-points) on 4 vCPUs (Intel Xeon 6975P-C).", "Our DFT code, r²SCAN single point with band energies, 5 runs (18 atoms): from 23 s (21 k-points, bands at 10 k-points) to 1.7 min (63 k-points, bands at 4 k-points) on 4 vCPUs, summing to 4.9 min.", "Our DFT code, HSE06 single point with band energies (18 atoms, 21 k-points, bands at 3 k-points): 3.7 min on 16 vCPUs (AMD EPYC).", "Our DFT code, r²SCAN DFPT Γ-point phonons, permittivity and Born charges with their ground state (18 atoms, 32 k-points, further k-points of its own for the field's response): 9.2 min on 4 vCPUs (AMD EPYC).", "pydefect, finite-size charge corrections, 12 runs: 2 s each on 4 vCPUs, summing to 24 s.", "Its runs, timed or not, include those on the perfect crystal, and the semilocal search for the defect's structures."]}}